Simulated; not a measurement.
{"formula": "CuSbSe2", "space_group": "Pnma", "property": "Seebeck coefficient against doping and temperature", "of": {"carriers": "holes"}, "method": {"name": "Boltzmann equation at a constant relaxation time, on r²SCAN's bands with spin–orbit coupling and without rVV10", "program": "The DFT code and BoltzTraP2 26.3.1", "known_error": "In our tests on 18 doped crystals with gaps under 1 eV in r²SCAN, it missed 76 measured coefficients by 24 μV/K in the median, and nine in ten by under 100. Our checks add no k-points between the lines that a note describes, so a value can occasionally be off by several times what they show, above all where many bands cross near an edge, as in a supercell."}, "notes": ["The undoped values hang on the gap, and the coefficient above all on the assumption that electrons and holes have the same relaxation time. At 300 K they hold only for a perfect crystal, since a real one's defects can outnumber so few carriers.", "Each mass is that of one parabolic band with as many holes and the same conductivity or Seebeck coefficient. Those are of the holes alone, and count the undoped crystal's own among them.", "The values without an axis are for grains of all orientations side by side.", "While one sign of carrier conducts, the coefficient depends on how the relaxation time changes with energy, and not on its length. The second set of values has scattering in proportion to the density of states, which in doped crystals missed measurements by more, nearly always falling short, and sometimes had the wrong sign.", "Doping only moves the Fermi level in the static crystal's bands, which is crude at 10²¹ per cm³. Phonon drag and polarons are left out, and whether the crystal can be so doped or so heated isn't calculated.", "The remaining notes are on the crystal's structure and ground state.", "r²SCAN+rVV10 puts Cu's and Ag's filled d levels too high, so such a compound's gap is typically 0.6 to 1.1 eV too narrow, and can close."], "caution": "Some of these results are doubtful; see the notes after them.", "structure": {"cell": {"a": 6.347, "b": 3.969, "c": 14.923}, "sites": [["Cu", "4c", 0.2462, 0.25, 0.1716], ["Sb", "4c", 0.2749, 0.25, 0.9404], ["Se", "4c", 0.1213, 0.25, 0.3236], ["Se", "4c", 0.3756, 0.25, 0.5972]], "relaxed_in": "r²SCAN+rVV10", "starting_structure": "a calculated one from the Materials Project"}, "values": {"net_doping_per_cm3": [1e+18, 1e+19, 1e+20, 1e+21], "seebeck_coefficient_microvolt_per_K": {"300 K": [619, 422, 232, 85], "600 K": [344, 513, 323, 145], "900 K": [-254, 69, 361, 185]}, "seebeck_coefficient_with_scattering_by_density_of_states_microvolt_per_K": {"300 K": [561, 365, 186, 56], "600 K": [211, 459, 273, 103], "900 K": [-295, -28, 306, 139]}, "seebeck_coefficient_by_axis_microvolt_per_K": {"a": {"300 K": [598, 401, 211, 66], "600 K": [292, 485, 296, 122], "900 K": [-321, -20, 333, 166]}, "b": {"300 K": [642, 445, 253, 97], "600 K": [356, 534, 343, 158], "900 K": [-240, 92, 379, 198]}, "c": {"300 K": [617, 420, 232, 83], "600 K": [422, 513, 321, 140], "900 K": [-111, 200, 357, 174]}}, "conductivity_over_relaxation_time_1e18_per_ohm_m_s": {"300 K": [0.016, 0.16, 1.5, 15], "600 K": [0.021, 0.15, 1.5, 15], "900 K": [0.34, 0.31, 1.5, 14]}, "conductivity_over_relaxation_time_by_axis_1e18_per_ohm_m_s": {"a": {"300 K": [0.02, 0.2, 1.9, 14], "600 K": [0.023, 0.16, 1.5, 13], "900 K": [0.38, 0.32, 1.4, 12]}, "b": {"300 K": [0.019, 0.19, 1.9, 23], "600 K": [0.03, 0.21, 2.1, 24], "900 K": [0.52, 0.48, 2.3, 24]}, "c": {"300 K": [0.0083, 0.082, 0.79, 7.8], "600 K": [0.011, 0.078, 0.78, 7.7], "900 K": [0.13, 0.14, 0.75, 7.2]}}, "undoped_seebeck_coefficient_microvolt_per_K": {"300 K": -743, "600 K": -414, "900 K": -285}, "undoped_seebeck_coefficient_with_scattering_by_density_of_states_microvolt_per_K": {"300 K": -918, "600 K": -459, "900 K": -317}, "undoped_seebeck_coefficient_by_axis_microvolt_per_K": {"a": {"300 K": -725, "600 K": -447, "900 K": -347}, "b": {"300 K": -750, "600 K": -423, "900 K": -273}, "c": {"300 K": -767, "600 K": -295, "900 K": -148}}, "undoped_conductivity_over_relaxation_time_1e18_per_ohm_m_s": {"300 K": 8.9e-06, "600 K": 0.021, "900 K": 0.36}, "undoped_conductivity_over_relaxation_time_by_axis_1e18_per_ohm_m_s": {"a": {"300 K": 1.1e-05, "600 K": 0.024, "900 K": 0.4}, "b": {"300 K": 1e-05, "600 K": 0.03, "900 K": 0.54}, "c": {"300 K": 5.2e-06, "600 K": 0.0091, "900 K": 0.13}}, "undoped_carriers_of_each_sign_per_cm3": {"300 K": 130000000000000.0, "600 K": 3.3e+17, "900 K": 6e+18}, "fermi_level_below_the_valence_band_top_eV": {"300 K": [-0.12, -0.06, 0.01, 0.13], "600 K": [-0.29, -0.18, -0.05, 0.11], "900 K": [-0.35, -0.3, -0.14, 0.08]}, "conductivity_mass_in_electron_masses": {"300 K": [1.8, 1.8, 1.9, 1.9], "600 K": [1.9, 1.9, 1.9, 1.9], "900 K": [1.9, 1.9, 1.9, 2.0]}, "seebeck_mass_in_electron_masses": {"300 K": [2.6, 2.7, 2.7, 3.0], "600 K": [2.8, 2.8, 2.8, 2.9], "900 K": [2.8, 2.8, 2.8, 2.8]}, "highest_power_factor_over_relaxation_time_1e10_W_per_m_K2_s": {"300 K": 11, "600 K": 31, "900 K": 49}, "doping_at_that_power_factor_per_cm3": {"300 K": 9e+20, "600 K": 1e+21, "900 K": 1e+21}, "seebeck_coefficient_at_that_power_factor_microvolt_per_K": {"300 K": 92, "600 K": 145, "900 K": 185}, "with_a_coefficient_of_at_least_100_microvolt_per_K": {"highest_power_factor_over_relaxation_time_1e10_W_per_m_K2_s": {"300 K": 11}, "doping_at_that_power_factor_per_cm3": {"300 K": 7e+20}, "seebeck_coefficient_at_that_power_factor_microvolt_per_K": {"300 K": 104}}, "gap_of_these_bands_eV": 0.69}, "ground_state": {"method": "r²SCAN+rVV10", "program": "dft", "energy_above_hull_meV_per_atom": 0, "magnetic_order": "none"}, "notes_on_the_results": {"notes": ["The undoped crystal's own electrons and holes change the coefficient by 10 μV/K or more up to 10¹⁸ per cm³ at 600 K and up to 10²⁰ at 900 K, and the second set's often at heavier doping and lower temperature too. Those values, of which some even have their sign reversed, hang on the gap, and on giving electrons and holes the same relaxation time. r²SCAN usually makes a gap too narrow.", "The bands have a gap of 0.69 eV, against a gap of 0.72 eV without spin–orbit coupling.", "The sums count the calculated bands' states within 1.2 eV of the band edges, with BoltzTraP2's limit on the Fermi function's argument (fd._FD_XMAX) set to 60. For the second set, our script finds the mean squared velocity at each energy in bins of 0.005 meV, on up to eight randomly shifted k-meshes.", "BoltzTraP2 interpolated the bands from 1,290 k-points that symmetry leaves distinct, and misses further points near the edges by about 1 meV. The crystal's lattice planes lie up to 14.9 Å apart, so each k-point near a band edge was put on a line of 16 across the zone, at right angles to those planes. As a check, the sums were repeated with lines of half as many, and with a Fourier series that is smoother from one line to the next, each time with other random shifts. That changes the given tables of Seebeck coefficients and conductivities by 5% or less, with a coefficient's size taken as at least 86 μV/K and at most 500.", "The highest power factor is sought among the dopings of 10¹⁷ to 10²¹ per cm³ that give the coefficient the carriers' own sign, and leave the Fermi level within 0.5 eV of the gap. At 600 and 900 K it is still rising at one of those limits. At 300 K its coefficient is under 100 μV/K in size, so the carriers' own conduction of heat would leave a poor thermoelectric."]}, "run_times": {"this_property": ["r²SCAN single point, 2 runs (16 atoms): 11 s (24 k-points) and 31 s (112 k-points) on 4 vCPUs (AMD EPYC).", "r²SCAN single point with band energies, 3 runs (16 atoms, 72 k-points): from 9 s (bands at 32 k-points) to 17 s (bands at 95 k-points) on 16 vCPUs (AMD EPYC), summing to 36 s.", "r²SCAN single point with band energies (16 atoms, 72 k-points, bands at 6 k-points): 22 s on 4 vCPUs (AMD EPYC).", "r²SCAN+SOC single point with band energies (16 atoms, 48 k-points, bands at 32 k-points): 1.9 min on 4 vCPUs (Intel Xeon 6975P-C).", "r²SCAN+SOC single point with band energies, 2 runs (16 atoms, 48 k-points): 47 s (bands at 69 k-points) and 1.8 min (bands at 140 k-points) on 16 vCPUs (AMD EPYC).", "r²SCAN+SOC single point with band energies, 2 runs (16 atoms, 48 k-points, bands at 126 k-points): 5 s each on one H100 GPU.", "r²SCAN+SOC single point with band energies, 6 runs (16 atoms, 48 k-points): from 3.7 min to 5.8 min (both of those: bands at 140 k-points) on 16 vCPUs (Intel Xeon), summing to 26 min.", "BoltzTraP2, band interpolation and Boltzmann transport, 3 runs (16 atoms, 18 bands): from 27 s (730 irreducible k-points) to 43 s (1,290 irreducible k-points) on 4 vCPUs (AMD EPYC), summing to 1.7 min.", "Together these used 8.0 vCPU-hours and 11 s of an H100."]}}